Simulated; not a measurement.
{"formula": "BaGa4O7", "space_group": "Pmn2_1", "property": "point defect", "of": {"defect": "Pr on Ba's site"}, "method": {"name": "HSE06 supercell at one k-point, with the atoms held where r²SCAN left them after a search in PBEsol, and corrected for its size, with the 4f electrons of Pr held in the core, as many as Pr³⁺ has", "program": "VASP 6.6.1, with our DFT code for the band gap and the permittivities, and pydefect 0.10.1 for the correction", "known_error": "This sort of defect wasn't checked systematically, but donors' levels deeper than 0.1 eV were 0.3 eV from measured ones on average, and anion vacancies' 0.5 eV; any level at which the 4f shell of Pr gains or loses an electron is missing, and so is any charge that needs one."}, "notes": ["Charges from +1 to −1 were calculated, in a supercell of 96 atoms whose images lie 10.5 Å apart. There, at one mean-value k-point, away from Γ, VASP relaxed eleven defect structures with PBEsol, and then, with r²SCAN, the best at each charge that the defect held. A relaxation stops, often at its first step in the second functional, once it is predicted to gain under 4 meV more in the first or 8 meV in the second, and that gain is counted. One that runs out of steps may have up to 50 meV left. The size correction (after Kumagai and Oba) uses a static permittivity of 10.8 to 15.2 by axis.", "Only the nearest neighbours are listed, so longer bonds may be left out.", "The remaining notes are on the crystal's structure and ground state.", "The gap in r²SCAN is typically 20 to 30% too narrow, by our tests."], "caution": "Some of these results are doubtful; see the notes after them.", "structure": {"cell": {"a": 13.109, "b": 5.237, "c": 4.985}, "sites": [["Ba", "2a", 0, 0.1772, 0], ["Ga", "4b", 0.1172, 0.6782, 0.4955], ["Ga", "4b", 0.249, 0.1871, 0.4841], ["O", "2a", 0, 0.8244, 0.3799], ["O", "4b", 0.1265, 0.7232, 0.8597], ["O", "4b", 0.1282, 0.3399, 0.4109], ["O", "4b", 0.2319, 0.8505, 0.3551]], "relaxed_in": "r²SCAN", "starting_structure": "a calculated one from the Alexandria database"}, "values": {"host_band_gap_eV": 4.58, "stable_charges": [1, 0], "transition_levels": [{"charges": "+1/0", "above_valence_band_eV": 4.55, "below_conduction_band_eV": 0.03, "kind": "shallow donor"}]}, "ground_state": {"method": "r²SCAN", "program": "our DFT code", "energy_above_hull_meV_per_atom": 37, "magnetic_order": "none"}, "notes_on_the_results": {"notes": ["VASP then ran HSE06 on two of the defect's structures and on the perfect cell, with the atoms held. Those are the states that were stable in r²SCAN or might become so, and the hybrid hasn't tested any other charge. The valence-band top is the perfect cell's highest level, moved by r²SCAN's step from its k-point to the true top, and the gap of 4.6 eV is HSE06's by our DFT code.", "As the Fermi level rises through the gap, the defect's charge goes from +1 to 0. (+1/0) is shallow: no deeper state of its electron was found, and a hydrogen-like model with a calculated band mass of 0.36 free-electron masses binds it by roughly 0.031 eV. No negative state was found to be stable in the gap (though the crossing (+1/−1) lies only 0.10 eV inside the conduction band).", "Counting from the valence-band top, the study from r²SCAN's energies, in the same gap, has (+1/−1) at 4.52 eV.", "At a charge of +1, it has 5 O at 2.27 to 2.51 Å, where Ba had 5 O at 2.65 to 2.98 Å, and lies 0.4 Å off the site.", "At a charge of −1, HSE06 leaves a force of 1.0 eV/Å, net of any in the perfect cell, on an atom of a localised state that misses being stable by 0.24 eV, so that state might gain up to some tenths of an eV by relaxing.", "The 4f electrons of Pr are held in the core, so any band edge, level or trapping that they would bring is left out. At a charge of −1 the extra electrons spread widely from each of the search's usual starting structures that settled in PBEsol, whose conduction band lies too low. So four distorted starting structures were relaxed again at a k-point where that band lies 0.77 eV higher. The lowest structure that kept those electrons localised was relaxed in r²SCAN at the usual k-point, and kept them there too.", "A shallow level's depth isn't the hybrid's own, since the model takes its mass and permittivity from the study in r²SCAN. HSE06 often makes so wide a gap too narrow, by a few tenths of an eV or, in the widest, by over 2 eV, so levels may lie further from one edge or both than is given, and one just inside the true gap may be missed.", "The remaining notes are on the crystal's structure and ground state.", "The crystal lies 37 meV per atom above another structure of this formula, one built by analogy with a form of BaFe₄O₇, in space group P6_3/m."]}, "run_times": {"this_property": ["Our DFT code, r²SCAN single point (24 atoms, 32 k-points): 17 s on 4 vCPUs (AMD EPYC).", "Our DFT code, HSE06 single point (24 atoms, 18 k-points): 84 s on 16 vCPUs (AMD EPYC).", "Our DFT code, r²SCAN single point with band energies (24 atoms, 64 k-points, bands at 4 k-points): 24 s on 4 vCPUs (AMD EPYC).", "Our DFT code, r²SCAN DFPT Γ-point phonons, permittivity and Born charges with their ground state (24 atoms, 32 k-points, further k-points of its own for the field's response): 2.0 min on 16 vCPUs (AMD EPYC).", "pydefect, finite-size charge corrections, 14 runs: 2 to 3 s each on 4 vCPUs (AMD EPYC), summing to 31 s.", "Its runs, timed or not, include those on the perfect crystal, and the semilocal search for the defect's structures."]}}